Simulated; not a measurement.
{"formula": "C12H18", "space_group": "R-3", "property": "relaxed structure and formation energy", "method": {"name": "r²SCAN+rVV10", "program": "dft", "known_error": "On molecular and organic crystals with hydrogen in our tests, none with a Hubbard U, it put 14 formation energies 0.1 eV per atom below their measured enthalpies, and made volumes 5% too small, on average. Its competing phases and elements may have used any of our builds. Put on one zero, their energies agreed within 0.13 meV per atom in nine of ten, but about one magnetic run in fifty ended in another state."}, "notes": ["The hull is built from a list of measured and predicted phases of these elements, in the same method. Most of those were relaxed by a learned potential and then loosely by DFT, which in a few left the potential's cell as it was.", "The formation energy leaves out zero-point energy, which matters with so much hydrogen.", "The cohesive energy is relative to free atoms, and not to free molecules.", "An organic compound can lie far above the hull and still keep, since its bonds change only over high barriers.", "A label such as C1 counts that element's sites, in the structure's order.", "The formation energy is relative to graphite and H₂ molecules.", "In a crystal of molecules, the gap in r²SCAN+rVV10 was typically 35 to 45% narrower than by G₀W₀ in our tests."], "values": {"formation_energy_eV_per_atom": -0.128, "energy_above_hull_meV_per_atom": 65, "cohesive_energy_eV_per_atom": 4.61, "band_gap_eV": 4.18, "gap_is_direct": false, "least_direct_gap_eV": 4.21, "density_g_per_cm3": 1.18, "volume_Å3_per_atom": 7.6, "magnetic_order": "none", "dimensions_of_bonding": 0, "is_polar": false, "nearest_neighbours_Å": {"C–H": 1.09, "C–C": 1.4}, "neighbours": {"C1": "3 H (2 at 1.09 and 1 at 1.10 Å) and 1 C at 1.51 Å", "C2": "3 C (2 at 1.40 and 1 at 1.51 Å)", "H1": "1 C at 1.09 Å", "H2": "1 C at 1.10 Å", "H3": "1 C at 1.09 Å"}, "lowest_mixture_of_other_formulas": [{"formula": "CH4", "space_group": "I-43m", "share_of_atoms": 0.75, "formation_energy_eV_per_atom": -0.258, "structure_is_from": "the Materials Project"}, {"formula": "C", "share_of_atoms": 0.25}], "energy_above_that_mixture_meV_per_atom": 65}, "structure": {"cell": {"a": 8.665, "c": 10.514}, "sites": [["C", "18f", 0.0483, 0.4664, 0.3242], ["C", "18f", 0.0645, 0.8803, 0.001], ["H", "18f", 0.0365, 0.7417, 0.3921], ["H", "18f", 0.0454, 0.2217, 0.7514], ["H", "18f", 0.0745, 0.858, 0.6059]], "relaxed_in": "r²SCAN+rVV10", "before_relaxation": {"source": "a measured one, of the deuterated compound, from the Crystallography Open Database", "space_group": "P-1", "cell": {"a": 6.193, "b": 6.201, "c": 6.21, "alpha": 90.01, "beta": 90.12, "gamma": 90.27}, "sites": [["C", "2i", 0.0667, 0.1172, 0.3185], ["C", "2i", 0.1168, 0.8203, 0.5636], ["C", "2i", 0.1436, 0.2493, 0.127], ["C", "2i", 0.1829, 0.9382, 0.3807], ["C", "2i", 0.2518, 0.6311, 0.64], ["C", "2i", 0.3761, 0.8558, 0.2489], ["H", "2i", 0.0753, 0.1952, 0.9777], ["H", "2i", 0.102, 0.4114, 0.1493], ["H", "2i", 0.211, 0.4922, 0.5498], ["H", "2i", 0.2423, 0.6002, 0.8093], ["H", "2i", 0.314, 0.2391, 0.1044], ["H", "2i", 0.3562, 0.9027, 0.0808], ["H", "2i", 0.3849, 0.678, 0.2504], ["H", "2i", 0.4196, 0.6567, 0.6081], ["H", "2i", 0.4736, 0.0756, 0.6941]]}}, "measured": ["Measured at 80 K, in space group P-1: a = 6.193 Å, b = 6.201 Å, c = 6.210 Å, α = 90.01°, β = 90.12° and γ = 90.27° (Stride, Acta Crystallographica B, 2005; COD 2100191). That crystal had deuterium in place of hydrogen. The relaxed volume is 4.4% smaller. The relaxed crystal is more symmetric than the measured one: its cell's shape differs by strains of up to 0.5%, and its atoms are displaced by up to 0.20 Å."], "notes_on_the_results": {"notes": ["DFT reaches this structure both by itself and after a learned potential has taken the relaxation's first steps. No distortion of lower symmetry was looked for, except any that an order of spins or orbitals brings, so the crystal may be unstable against one.", "The crystal's relaxation began in space group P-1 with 30 atoms in the primitive cell, and ended within 0.03 Å of the higher symmetry of space group R-3.", "The strongest bonds, judged by their lengths, form separate C₁₂H₁₈ groups, and the shortest contact between those is H–H at 2.36 Å. Between atoms other than H it is C–C at 3.76 Å.", "Another structure of this formula, in space group C2/m, made of separate C₄H₆ molecules, lies 187 meV per atom above the crystal.", "No moments survive from a start with parallel spins.", "The band gap is indirect, from Γ to the zone-boundary point k = (0.5, 0, 0.5). The least direct gap lies at the zone-boundary point k = (0.5, 0, 0.5). Here k is in the reciprocal axes of the conventional cell."]}, "run_times": {"relaxation_and_ground_state": ["The learned potential PET-MAD, first guess at the structure, which DFT may not use (30 atoms): 14 s on 4 vCPUs (Intel Xeon).", "r²SCAN+rVV10 single point, 2 runs (30 atoms, 36 k-points, spin-polarised): 3 to 4 s each on 16 vCPUs (AMD EPYC).", "r²SCAN+rVV10 relaxation, 4 runs (30 atoms): from 7 s (36 k-points, 10 steps) to 16 s (180 k-points, 2 steps) on 16 vCPUs, summing to 40 s.", "r²SCAN+rVV10 single point with band energies, 2 runs (30 atoms, 48 k-points): 8 s (bands at 175 k-points) and 20 s (bands at 61 k-points) on 16 vCPUs (Intel Xeon).", "Together these used 21 vCPU-minutes."]}}